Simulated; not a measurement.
{"formula": "Sc12Ni6Bi", "space_group": "Im-3", "property": "plasma frequency and Fermi velocity", "method": {"name": "r²SCAN", "program": "The DFT code and BoltzTraP2 26.3.1", "known_error": "In our tests on 28 metals, its plasma frequencies missed the measured ones by 13% in the median and were mostly too high, most of all in the magnets Fe and FeSn, at 1.7 and 2.6 times the measured."}, "notes": ["BoltzTraP2 interpolated the bands from 584 irreducible k-points. The sums over the Fermi surface are at 300 K, without spin–orbit coupling. The plasma frequency is Drude's, unscreened. All electrons are taken to have one mean free path λ, which isn't calculated. Correlations that make electrons heavier are left out."], "structure": {"cell": {"a": 9.055}, "sites": [["Sc", "24g", 0, 0.1896, 0.303], ["Ni", "12e", 0.131, 0, 0.5], ["Bi", "2a", 0, 0, 0]], "relaxed_in": "r²SCAN", "starting_structure": "a calculated one from the Alexandria database"}, "values": {"plasma_frequency_eV": 1.7, "rms_fermi_velocity_1e5_m_per_s": 1.39, "resistivity_times_mean_free_path_1e-16_ohm_m2": 28.6}, "ground_state": {"method": "r²SCAN", "program": "dft", "energy_above_hull_meV_per_atom": 8, "magnetic_order": "none"}, "notes_on_the_results": {"notes": ["On their own k-mesh, these sums have 1.12 states per eV and atom at the Fermi level."]}, "run_times": {"this_property": ["r²SCAN single point with band energies, 9 runs (19 atoms, 5×5×5 k-mesh): from 8 s (bands at 18 k-points) to 52 s (bands at 584 k-points) on 16 vCPUs (AMD EPYC), summing to 4.5 min.", "BoltzTraP2, band interpolation and Boltzmann transport, 5 runs (19 atoms): from 5 s (10 bands, 98 irreducible k-points) to 10 s (10 bands, 584 irreducible k-points) on 4 vCPUs (AMD EPYC), summing to 34 s.", "Together these used 75 vCPU-minutes."]}}